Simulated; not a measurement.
{"formula": "BaMoO3", "space_group": "P4/mmm", "property": "shifts of the vibrations at Γ with pressure", "method": {"name": "harmonic modes at Γ, from force constants by displacements in r²SCAN+U, in cells with 2% less and more volume, with the shape and atoms relaxed, in the same magnetic order", "program": "The DFT code, with our own scripts for the modes and their slopes", "known_error": "In our only test on a metal, Sb, the slope was nearly twice the measured one, while in 14 insulators without moments, half of 62 measured slopes, all under 10 cm⁻¹ per GPa, were met within 0.4."}, "notes": ["A Grüneisen parameter is −d ln ν/d ln V, and a slope is that times the frequency over the bulk modulus, both at zero pressure and 0 K.", "In our tests, two codes' Grüneisen parameters differed by up to 0.15 for lines above 170 cm⁻¹, and mostly by up to 0.4 for those from 90 to 150, and none under 90 was compared. For a line near 90 cm⁻¹ that pressure softens fast, they were −5.9 and −4.4.", "The k-points can move a metal's low modes far: in our tests a denser mesh raised one by half in one metal, and made a large imaginary one real in another.", "The remaining notes are on the crystal's structure and ground state.", "r²SCAN+U can choose the wrong magnetic order, or give one to a crystal that really has none.", "With a U, an order of the d orbitals can distort a crystal far more than it really does."], "caution": "Some of these results are doubtful; see the notes after them.", "structure": {"cell": {"a": 4.133, "c": 3.968}, "sites": [["Ba", "1a", 0, 0, 0], ["Mo", "1d", 0.5, 0.5, 0.5], ["O", "1c", 0.5, 0.5, 0], ["O", "2e", 0, 0.5, 0.5]], "relaxed_in": "r²SCAN+U (U = 2.7 eV on Mo)", "starting_structure": "a calculated one from the Materials Project"}, "values": {"highest_mode_slope_cm-1_per_GPa": 8.1, "highest_mode_gruneisen_parameter": 2.52, "least_gruneisen_parameter_of_modes_from_50_cm-1": 0.95, "modes": [{"frequency_cm-1": 130, "symmetry": "A2u", "allowed_in": "infrared", "gruneisen_parameter": 2.6, "slope_cm-1_per_GPa": 1.9, "kinetic_energy_and_motion": "Ba 51%, Mo 33%, O 16%"}, {"frequency_cm-1": 142, "symmetry": "Eu", "allowed_in": "infrared", "gruneisen_parameter": 2.4, "slope_cm-1_per_GPa": 1.9, "kinetic_energy_and_motion": "Ba 51%, Mo 33%, O 16%"}, {"frequency_cm-1": 300, "symmetry": "B2u", "allowed_in": "neither Raman nor infrared", "gruneisen_parameter": 0.95, "slope_cm-1_per_GPa": 1.6, "kinetic_energy_and_motion": "O 100%"}, {"frequency_cm-1": 307, "symmetry": "Eu", "allowed_in": "infrared", "gruneisen_parameter": 0.97, "slope_cm-1_per_GPa": 1.7, "kinetic_energy_and_motion": "O 96%"}, {"frequency_cm-1": 333, "symmetry": "A2u", "allowed_in": "infrared", "gruneisen_parameter": 1.06, "slope_cm-1_per_GPa": 2.0, "kinetic_energy_and_motion": "O 73%, Mo 27%"}, {"frequency_cm-1": 362, "symmetry": "Eu", "allowed_in": "infrared", "gruneisen_parameter": 1.95, "slope_cm-1_per_GPa": 4.0, "kinetic_energy_and_motion": "O 72%, Mo 28%"}, {"frequency_cm-1": 492, "symmetry": "Eu", "allowed_in": "infrared", "gruneisen_parameter": 2.62, "slope_cm-1_per_GPa": 7.4, "kinetic_energy_and_motion": "O 99%; stretches Mo–O"}, {"frequency_cm-1": 564, "symmetry": "A2u", "allowed_in": "infrared", "gruneisen_parameter": 2.52, "slope_cm-1_per_GPa": 8.1, "kinetic_energy_and_motion": "O 94%; stretches Mo–O"}], "bulk_modulus_GPa": 175, "percent_change_of_axes_for_1_percent_of_volume": {"a": 0.37, "c": 0.26}}, "ground_state": {"method": "r²SCAN+U", "program": "dft", "energy_above_hull_meV_per_atom": 20, "magnetic_order": "antiferromagnetic"}, "notes_on_the_results": {"notes": ["If it's really a metal, free electrons largely hide the infrared lines.", "Its harmonic spectrum, by frozen waves, has a mode of 1751i cm⁻¹ at A, so the crystal may distort at 0 K, and all of this is for the undistorted structure. With a Hubbard U, so large an imaginary mode probably means that the electrons' calculated state is itself unstable, or nearly so, to an order of charges or orbitals that its cell or symmetry leaves out. It then doesn't show that the real crystal distorts. The numbers here are for that same state, and may be far off. r²SCAN can invent an imaginary mode in a magnetic metal: in our test it gave a stable ferromagnet (hcp Co) a large one, in two programs.", "The remaining notes are on the crystal's structure and ground state.", "The crystal's relaxation began in space group Pm-3m with 5 atoms in the primitive cell, and didn't keep that symmetry.", "The crystal lies 20 meV per atom above another structure of this formula, one built by analogy with a form of SrMoO₃, in space group P4/mmm too but with its atoms arranged differently.", "Against the structure on which the magnetic orders were first compared, the lowest one's relaxation strains the crystal by up to 2.9%.", "The crystal comes out as a metal with its U, which suits insulators: a U favours moments, and an order of charges or orbitals that would open a gap can be missed."]}, "run_times": {"this_property": ["r²SCAN+U relaxation in a fixed cell, 5 runs (10 atoms, 648 k-points, spin-polarised, 1 step): 26 to 30 s each on 16 vCPUs, summing to 2.4 min.", "r²SCAN+U finite-difference Γ-point phonons with their ground state, 3 runs (10 atoms, 648 k-points, spin-polarised): 5.2 to 6.8 min each on 16 vCPUs, summing to 18 min.", "Together these used 5.3 vCPU-hours."]}}